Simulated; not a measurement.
{"formula": "LaRh6Ge3Sb", "space_group": "P-6m2", "property": "electric field gradients and quadrupole couplings", "method": {"name": "r²SCAN", "program": "dft", "known_error": "In our tests on 74 crystals, 83 quadrupole couplings of various elements lay typically 10% from the measured ones, and within 25% four times in five, though small ones can be far off."}, "notes": ["The gradients are for atoms at rest. Vzz is the tensor's principal value of largest size. A coupling is the size of eQVzz/h, for the isotope's tabulated quadrupole moment Q (Stone, IAEA, INDC(NDS)-0833, 2021). A site's number counts its element's sites in the structure's order.", "Spin–orbit coupling is left out, which can move the gradients at and beside Sb. In our tests it moved some heavy elements' by next to nothing, and Bi's in Bi₂Se₃ by over half."], "caution": "Some of these results are doubtful; see the notes after them.", "values": {"sites": {"La": {"Vzz_1e21_V_per_m2": -6.74, "asymmetry": 0.0, "isotope": "139La", "quadrupole_coupling_size_MHz": 33.6, "highest_NQR_line_MHz": 7.2}, "Rh1": {"Vzz_1e21_V_per_m2": -2.92, "asymmetry": 0.86}, "Rh2": {"Vzz_1e21_V_per_m2": -4.77, "asymmetry": 0.18}, "Ge": {"Vzz_1e21_V_per_m2": 7.69, "asymmetry": 0.4, "isotope": "73Ge", "quadrupole_coupling_size_MHz": 36.5, "highest_NQR_line_MHz": 5.99}, "Sb": {"Vzz_1e21_V_per_m2": 2.01, "asymmetry": 0.0, "Vzz_axis": "along c", "isotope": "121Sb", "quadrupole_coupling_size_MHz": 26.4, "highest_NQR_line_MHz": 7.92}}}, "structure": {"cell": {"a": 7.306, "c": 3.924}, "sites": [["La", "1a", 0, 0, 0], ["Rh", "3j", 0.5376, 0.4624, 0], ["Rh", "3k", 0.1953, 0.8047, 0.5], ["Ge", "3k", 0.8006, 0.1994, 0.5], ["Sb", "1c", "1/3", "2/3", 0]], "relaxed_in": "r²SCAN", "starting_structure": "a calculated one from the Open Quantum Materials Database"}, "ground_state": {"method": "r²SCAN", "program": "dft", "energy_above_hull_meV_per_atom": 21, "magnetic_order": "none"}, "notes_on_the_results": {"notes": ["By Löwdin's projections, Sb's p orbital along the axis of Vzz holds 1.05 electrons, and the two across it 1.08 each on average. These counts move charge from anions to cations, so they compare only between sites with like neighbours, and to about 0.03 electron. In our tests an imbalance of under 0.2 electron followed the gradient poorly.", "At La, Rh1, Rh2 and Ge, a coarser mesh of k-points may change the gradient by up to a quarter, or by 0.04 × 10²¹ V/m² where it is small.", "Where the asymmetry is near 1, Vzz's sign and axis say little."]}, "run_times": {"this_property": ["r²SCAN single point with electric field gradients (11 atoms, 1,296 k-points): 16 s on 16 vCPUs (AMD EPYC).", "r²SCAN single point with electric field gradients (11 atoms, 637 k-points): 28 s on 4 vCPUs (AMD EPYC).", "r²SCAN single point (11 atoms, 637 k-points): 55 s on 4 vCPUs (AMD EPYC).", "Together these used 9.8 vCPU-minutes."]}}